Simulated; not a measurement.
{"formula": "ThCo9Si2", "space_group": "I4_1/amd", "property": "magnetic ground state among collinear orders", "method": {"name": "r²SCAN", "program": "dft", "known_error": "On metals of V to Ni other than oxides and halides in our tests, it told rightly whether a magnet has a net moment or is an antiferromagnet in 82 of 96, made strong magnets' net moments 14% too large on average, and gave moments to 13 of 22 that have no magnetic order. Its competing phases and elements may have used any of our builds. Put on one zero, their energies agreed within 0.13 meV per atom in nine of ten, but about one magnetic run in fifty ended in another state."}, "notes": ["The moments are spins alone, and a site's is that within a sphere whose radius is about 0.4 of its atom's shortest bond.", "A label such as Co1 counts that element's sites, in the structure's order.", "The values with spin–orbit coupling rest on a further run, with no atom moved and the spins started along c. All the others leave it out.", "Moments that are too large can reverse the polarisation's sign, as they do in iron.", "r²SCAN puts the magnetic metals Cr, Fe and Co too low in energy beside many of their compounds, so one that has been made can seem unstable, most of all where that element is among its competing phases.", "In our tests r²SCAN made most magnetic metals' net moments too large, a few by over half. A weak moment can be several times too large, and even a large one may not be real."], "caution": "Some of these results are doubtful; see the notes after them.", "structure": {"origin_choice": 2, "cell": {"a": 9.567, "c": 6.58}, "sites": [["Th", "4a", 0, 0.75, 0.125], ["Co", "4b", 0, 0.25, 0.375], ["Co", "32i", 0.1225, 0.0406, 0.1944], ["Si", "8d", 0, 0, 0.5]], "relaxed_in": "r²SCAN", "starting_structure": "a calculated one from the Materials Project"}, "values": {"magnetic_order": "ferromagnetic", "kind_of_order_is_decided_in_this_method": true, "net_moment_μB_per_formula_unit": 12.63, "magnetisation_T": 0.98, "site_moments_μB": {"Th": -0.24, "Co1": 1.57, "Co2": 1.59, "Si": -0.07}, "spin_polarisation_at_fermi_level_percent": -28, "with_spin_orbit": {"sizes_of_spin_moments_μB": {"Th": 0.23, "Co": 1.58}, "net_spin_moment_μB_per_formula_unit": 12.59}, "without_it_on_the_same_k_points": {"sizes_of_spin_moments_μB": {"Th": 0.24, "Co": 1.58}, "net_spin_moment_μB_per_formula_unit": 12.62}, "list_of_orders": [{"order": "parallel spins", "energy_meV_per_magnetic_atom": 0}, {"order": "spins opposed in none of the Co2–Co2 pairs at 2.36 Å, none at 2.43 Å and all at 2.45 Å", "energy_meV_per_magnetic_atom": 40}, {"order": "spins opposed in half of the Co2–Co2 pairs at 2.36 Å, none at 2.43 Å and all at 2.45 Å", "energy_meV_per_magnetic_atom": 80}, {"order": "spins opposed in none of the Co2–Co2 pairs at 2.36 Å, all at 2.43 Å and none at 2.45 Å", "energy_meV_per_magnetic_atom": 87}, {"order": "spins opposed in all of the Co2–Co2 pairs at 2.36 Å, none at 2.43 Å and none at 2.45 Å", "energy_meV_per_magnetic_atom": 112}]}, "ground_state": {"method": "r²SCAN", "program": "dft", "energy_above_hull_meV_per_atom": 82}, "notes_on_the_results": {"notes": ["By their coarse meshes of k-points, the list's energies can be several meV off.", "The polarisation is averaged over about 0.1 eV, and is negative since it favours the minority spin.", "This is the lowest state found from 11 collinear starts. The list's distances and energies, per Co, are from rougher runs with fewer k-points, on the structure to which parallel spins first relaxed. With the two compared states relaxed and with the full k-points, the best other state lies 38 meV per Co higher. The list leaves out further states, from +123 up."]}}